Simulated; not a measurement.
{"formula": "SrIrAl4", "space_group": "Cmcm", "property": "Mössbauer parameters", "of": {"nucleus": "193Ir"}, "method": {"name": "r²SCAN", "program": "dft", "known_error": "These runs use's own PAW data, which differ from the ground state's."}, "notes": ["Spin–orbit coupling is left out, which can move the gradients at and beside Ir. In our tests it moved some heavy elements' by next to nothing, and Bi's in Bi₂Se₃ by over half.", "Where the asymmetry is near 1, the signs and Vzz's axis say little."], "values": {"sites": {"Ir": {"isomer_shift_mm_per_s": 1.28, "quadrupole_splitting_mm_per_s": 1.17, "Vzz_1e21_V_per_m2": 6.88, "asymmetry": 0.82, "Vzz_axis": "along c"}}}, "structure": {"cell": {"a": 4.217, "b": 16.454, "c": 6.857}, "sites": [["Sr", "4c", 0, 0.3814, 0.25], ["Ir", "4c", 0, 0.7233, 0.25], ["Al", "4a", 0, 0, 0], ["Al", "4c", 0, 0.576, 0.25], ["Al", "8f", 0, 0.1927, 0.0552]], "relaxed_in": "r²SCAN", "starting_structure": "a calculated one from the Alexandria database"}, "ground_state": {"method": "r²SCAN", "program": "dft", "energy_above_hull_meV_per_atom": 106, "magnetic_order": "none"}, "notes_on_the_results": {"notes": ["The parameters are for atoms at rest. Velocities are for the γ ray of 73 keV. The splitting has the sign of eQVzz, for the ground level's tabulated quadrupole moment Q of +751 mb (Stone, IAEA, INDC(NDS)-0833, 2021).", "By Löwdin's projections in the DFT code, Ir's d orbitals hold 8.25 electrons, and dxy + dx²−y² − (dxz + dyz)/2 − dz² is −0.02, with z along the axis of Vzz. These counts move charge from anions to cations, so they compare only between sites with like neighbours, and to about 0.03 electron. A positive imbalance makes Vzz more positive, but uneven p orbitals, which aren't counted, often outweigh it.", "The isomer shift is against Ir metal, from the density at the nucleus by a straight line that is fitted to the measured shifts of 7 sites. So few sites make the known error itself unsure, and five of them are complex ions, which we calculated in salts of our own choice.", "The remaining notes are on the crystal's structure and ground state.", "Another structure of this formula, one built by analogy with a form of SrIrIn₄, in space group Pmma, lies 92 meV per atom below the crystal."]}, "run_times": {"this_property": ["r²SCAN single point with electric field gradients (12 atoms, 750 k-points): 83 s on 4 vCPUs (Intel Xeon).", "r²SCAN single point with electric field gradients on a coarser k-mesh as a check (12 atoms, 360 k-points): 15 s on 4 vCPUs (Intel Xeon).", "r²SCAN single point (12 atoms, 360 k-points): 20 s on 4 vCPUs (AMD EPYC).", "Together these used 7.9 vCPU-minutes."]}}